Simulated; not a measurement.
{"formula": "TiSi", "space_group": "Pnma", "property": "vacancy", "of": {"defect": "Ti vacancy", "charge": 0}, "method": {"name": "r²SCAN supercell, relaxed in a fixed cell", "program": "dft", "known_error": "In 25 pure metals the vacancy's energy was 0.3 eV from the measured one on average and up to 1.1 eV off; no alloy or metallic compound was checked, and of magnetic compounds only two oxides, whose O vacancies were 0.3 and 0.9 eV too high."}, "notes": ["It is in a supercell of 64 atoms that repeats every 10.0 Å.", "In the compound the chemical potential of Ti is at most its element's, and wherever it is lower, the vacancy costs less by as much."], "values": {"formation_energy_with_its_atom_put_in_its_element_eV": 3.43, "the_same_with_no_atom_moved_eV": 3.65, "element_as": "ω-Ti (space group P6/mmm, lower in r²SCAN than its usual form)", "change_of_net_moment_muB": 0.0}, "structure": {"cell": {"a": 6.513, "b": 3.628, "c": 4.99}, "sites": [["Ti", "4c", 0.1759, 0.25, 0.1282], ["Si", "4c", 0.044, 0.25, 0.6449]], "relaxed_in": "r²SCAN", "starting_structure": "a calculated one from the Materials Project"}, "ground_state": {"method": "r²SCAN", "program": "dft", "energy_above_hull_meV_per_atom": 0, "magnetic_order": "none"}, "notes_on_the_results": {"notes": ["Relaxing moves the nearest atoms: 7 Si by 0.08 Å inwards on average.", "A learned potential (PET-OMat) gave DFT its first guess, and found no other low minimum by pushing the atoms around this vacancy."]}, "run_times": {"this_property": ["The learned potential PET-OMat, relaxations of a supercell with a vacancy (63 atoms, 1 defect position): 32 s on 16 vCPUs (AMD EPYC).", "r²SCAN relaxation in a fixed cell, 2 runs (3×3×3 k-mesh): 3.2 min (64 atoms, 4 steps) and 5.2 min (63 atoms, 5 steps) on 16 vCPUs.", "r²SCAN single point, 4 runs (63 atoms): from 42 s (3×3×3 k-mesh) to 3.4 min (3×3×3 k-mesh, spin-polarised) on 16 vCPUs (AMD EPYC), summing to 8.7 min.", "r²SCAN single point, 2 runs (8 atoms): 6 s (216 k-points) and 21 s (1,152 k-points) on 4 vCPUs (AMD EPYC).", "Together these used 4.8 vCPU-hours.", "Its runs, timed or not, include those on the perfect crystal, but not any shared ones behind its element's energy."]}}